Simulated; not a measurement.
{"formula": "TlSr2YCu2O7", "space_group": "P4/mmm", "property": "phonon spectrum", "method": {"name": "harmonic phonons by finite displacements in r²SCAN", "program": "Our DFT code for the forces and phonopy 4.13 for the interpolation, with our own scripts for the force constants and sums", "known_error": "In our tests of r²SCAN, 11 of 136 crystals with a measured structure had an imaginary mode, and in 7 crystals whose lowest mode was at 20i to 73i cm⁻¹, VASP's lay within 9 cm⁻¹ of it."}, "notes": ["The force constants are from frozen waves at 6 distinct wavevectors, on a superlattice that is at least 7 Å across.", "The LO–TO splitting is from Born charges and ε∞ found by perturbation theory in our DFT code with PBEsol+U, on the crystal as relaxed in PBEsol+U, with a U of 7 eV on Cu, so the longitudinal modes and the highest frequency are less sure than the rest.", "The optical frequencies at Γ are without the shift of the longitudinal modes.", "The zone's boundary is listed only where a wave doubles the cell.", "The dispersion's lines are in the reciprocal axes of the conventional cell, and run from Γ up to the wave that doubles the primitive cell. A point with * is interpolated, which is least sure for the lowest branches, and can make a real mode imaginary. At ζ = 0 the longitudinal modes have their shift for that direction. On a superlattice under 10 Å across, a low mode with * can be off by half or more, as one was in our test of HfVGe.", "A negative frequency is an imaginary one.", "The vibrations are calculated without spin–orbit coupling, which can shift them with such heavy atoms.", "The remaining notes are on the crystal's structure and ground state.", "r²SCAN can choose the wrong magnetic order, or give one to a crystal that really has none."], "caution": "Some of these results are doubtful; see the notes after them.", "structure": {"cell": {"a": 3.79, "c": 11.993}, "sites": [["Tl", "1a", 0, 0, 0], ["Sr", "2h", 0.5, 0.5, 0.2075], ["Y", "1d", 0.5, 0.5, 0.5], ["Cu", "2g", 0, 0, 0.3639], ["O", "1c", 0.5, 0.5, 0], ["O", "2g", 0, 0, 0.1735], ["O", "4i", 0, 0.5, 0.3792]], "relaxed_in": "r²SCAN", "starting_structure": "a calculated one from the Materials Project"}, "values": {"has_imaginary_modes": true, "most_imaginary_frequency_cm-1": -109, "most_imaginary_at": "Γ", "highest_frequency_cm-1": 687, "optical_frequencies_at_gamma_cm-1": [-109, -109, 71, 71, 80, 80, 113, 113, 116, 141, 145, 145, 159, 173, 183, 183, 184, 206, 206, 209, 236, 236, 317, 325, 352, 352, 380, 380, 413, 423, 479, 558, 644, 644, 648, 648], "highest_longitudinal_frequency_at_gamma_cm-1": 687, "frequencies_at_zone_boundary_cm-1": {"Z": [-109, -109, 38, 38, 39, 39, 70, 79, 101, 101, 105, 105, 144, 145, 145, 165, 182, 183, 183, 184, 206, 206, 220, 236, 236, 325, 352, 352, 380, 380, 405, 423, 428, 479, 574, 644, 644, 648, 648], "A": [-101, -101, 83, 108, 108, 113, 122, 126, 140, 140, 143, 143, 159, 160, 179, 179, 181, 196, 222, 222, 232, 232, 287, 287, 306, 306, 324, 324, 342, 342, 364, 433, 446, 491, 496, 521, 526, 647, 656], "M": [-100, -100, 83, 109, 114, 114, 114, 138, 138, 143, 143, 143, 156, 162, 177, 179, 179, 196, 200, 200, 261, 261, 272, 272, 309, 309, 324, 324, 342, 342, 362, 433, 448, 491, 496, 521, 526, 648, 655], "R": [27, 66, 89, 94, 101, 116, 119, 119, 125, 128, 135, 146, 147, 184, 192, 194, 219, 222, 223, 228, 236, 246, 288, 294, 299, 323, 324, 328, 346, 363, 394, 400, 440, 461, 526, 586, 598, 627, 636], "X": [27, 75, 88, 95, 102, 104, 108, 119, 128, 130, 135, 140, 157, 180, 190, 196, 218, 220, 223, 237, 248, 266, 271, 287, 294, 311, 326, 328, 363, 366, 370, 417, 440, 458, 526, 589, 595, 627, 636]}, "dispersion_cm-1": {"(ζ, 0, 0)": {"ζ = 0": [-109, -30, 0, 0, 0, 71, 77, 80, 80, 113, 116, 141, 141, 145, 145, 159, 173, 183, 184, 206, 206, 209, 209, 236, 252, 317, 325, 352, 380, 380, 400, 413, 423, 479, 558, 644, 644, 648, 687], "ζ = 1/4*": [-62, 56, 60, 62, 90, 90, 93, 107, 115, 120, 139, 152, 163, 164, 167, 175, 186, 208, 211, 214, 229, 237, 239, 248, 276, 289, 327, 341, 370, 372, 383, 417, 432, 459, 537, 627, 636, 642, 653], "ζ = 1/2": [27, 75, 88, 95, 102, 104, 108, 119, 128, 130, 135, 140, 157, 180, 190, 196, 218, 220, 223, 237, 248, 266, 271, 287, 294, 311, 326, 328, 363, 366, 370, 417, 440, 458, 526, 589, 595, 627, 636]}, "(ζ, ζ, 0)": {"ζ = 0": [-109, -30, 0, 0, 0, 71, 77, 80, 80, 113, 116, 141, 141, 145, 145, 159, 173, 183, 184, 206, 206, 209, 209, 236, 252, 317, 325, 352, 380, 380, 400, 413, 423, 479, 558, 644, 644, 648, 687], "ζ = 1/4*": [-75, 39, 78, 91, 101, 104, 119, 128, 133, 133, 143, 145, 155, 182, 186, 189, 190, 218, 222, 238, 248, 249, 253, 268, 274, 281, 302, 306, 329, 359, 380, 434, 447, 468, 532, 575, 578, 653, 674], "ζ = 1/2": [-100, -100, 83, 109, 114, 114, 114, 138, 138, 143, 143, 143, 156, 162, 177, 179, 179, 196, 200, 200, 261, 261, 272, 272, 309, 309, 324, 324, 342, 342, 362, 433, 448, 491, 496, 521, 526, 648, 655]}, "(0, 0, ζ)": {"ζ = 0": [-109, -109, 0, 0, 0, 71, 71, 80, 80, 113, 113, 116, 141, 145, 145, 171, 173, 183, 183, 184, 206, 206, 221, 236, 236, 325, 352, 352, 380, 380, 404, 423, 443, 479, 581, 644, 644, 648, 648], "ζ = 1/4*": [-109, -109, 19, 19, 38, 57, 57, 91, 91, 104, 111, 111, 142, 145, 145, 167, 179, 183, 183, 184, 206, 206, 221, 236, 236, 325, 352, 352, 380, 380, 404, 422, 437, 479, 577, 644, 644, 648, 648], "ζ = 1/2": [-109, -109, 38, 38, 39, 39, 70, 79, 101, 101, 105, 105, 144, 145, 145, 165, 182, 183, 183, 184, 206, 206, 220, 236, 236, 325, 352, 352, 380, 380, 405, 423, 428, 479, 574, 644, 644, 648, 648]}}, "density_of_states": {"bin_width_cm-1": 40, "percent_of_modes": [1, 3, 12, 14, 10, 11, 8, 7, 7, 4, 4, 3, 1, 4, 2, 2, 4, 0], "percent_imaginary": 3.2}, "mean_frequency_cm-1": null, "zero_point_energy_meV_per_atom": null, "vibrational_entropy_J_per_K_mol_atoms": null, "isochoric_heat_capacity_J_per_K_mol_atoms": null}, "ground_state": {"method": "r²SCAN", "program": "our DFT code", "energy_above_hull_meV_per_atom": 0, "magnetic_order": "antiferromagnetic"}, "notes_on_the_results": {"notes": ["There are imaginary modes at 4 of the 6 wavevectors that were calculated. The lowest calculated mode is 109i cm⁻¹ at Γ. It has 68% of its kinetic energy on O and 30% on Tl, and moves the atoms mostly perpendicular to c. O moves furthest. So the crystal would distort at 0 K, unless zero-point motion prevents it. Heat can make such a structure stable, which harmonic phonons can't show.", "The sums over the modes don't count as values, since they need every mode to be real. With every imaginary mode, which is 3.2% of all, taken as a real one of the same size, the sums over the zone give a mean frequency of 268 cm⁻¹, a zero-point energy of 49.8 meV per atom, and at 298 K an entropy of 26.0 and a heat capacity of 21.2 J/(K·mol of atoms).", "The forces are those of its calculated antiferromagnetic order at 0 K.", "The remaining notes are on the crystal's structure and ground state.", "Without a U, the gap in r²SCAN of a compound with moments on an open d shell can be several times too narrow."]}, "run_times": {"this_property": ["Our DFT code, r²SCAN single point, 43 runs (spin-polarised): from 28 s (26 atoms, 144 k-points) to 3.5 min (52 atoms, 72 k-points) on 16 vCPUs (AMD EPYC), summing to 86 min.", "Our DFT code, PBEsol+U single point, 3 runs (26 atoms, spin-polarised): from 24 s (32 k-points) to 49 s (128 k-points) on 4 vCPUs (AMD EPYC), summing to 99 s.", "Our DFT code, PBEsol+U search for the lowest filling of the orbitals (26 atoms, 8 k-points, spin-polarised, light settings): 16 s on 4 vCPUs (AMD EPYC).", "Our DFT code, PBEsol+U relaxation (26 atoms, 64 k-points, spin-polarised, 6 steps): 22 s on 16 vCPUs (AMD EPYC).", "Our DFT code, PBEsol+U single point with band energies, 3 runs (26 atoms, 128 k-points, spin-polarised): from 18 s (bands at 18 k-points) to 32 s (bands at 55 k-points) on 16 vCPUs (AMD EPYC), summing to 72 s.", "Our DFT code, PBEsol+U DFPT permittivity and Born charges with their ground state (26 atoms, 64 k-points, further k-points of its own for the field's response, spin-polarised): 2.1 min on 16 vCPUs (AMD EPYC).", "phonopy, phonon spectrum and thermal properties from given force constants (13 atoms): 2 s on 4 vCPUs (AMD EPYC).", "phonopy, phonon density of states from given force constants (13 atoms): 1 s on 4 vCPUs (AMD EPYC).", "phonopy, phonon dispersion from given force constants (13 atoms): 2 s on 4 vCPUs (AMD EPYC).", "Together these used 24 vCPU-hours."]}}